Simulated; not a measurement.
{"formula": "NbCrMnAl", "space_group": "F-43m", "property": "plasma frequency and Fermi velocity", "method": {"name": "r²SCAN", "program": "The DFT code and BoltzTraP2 26.3.1", "known_error": "In our tests on 28 metals, its plasma frequencies missed the measured ones by 13% in the median and were mostly too high, most of all in the magnets Fe and FeSn, at 1.7 and 2.6 times the measured."}, "notes": ["The sums over the Fermi surface are at 300 K, without spin–orbit coupling. The plasma frequency is Drude's, unscreened. All electrons are taken to have one mean free path λ, which isn't calculated. Correlations that make electrons heavier are left out.", "These are the figures of the magnetic order that is given, and can change much with that order.", "The remaining notes are on the crystal's structure and ground state.", "r²SCAN puts the magnetic metals Cr, Fe and Co too low in energy beside many of their compounds, so one that has been made can seem unstable, most of all where that element is among its competing phases.", "r²SCAN can give a metal moments that are too large, or that the real one lacks, and can choose the wrong order."], "caution": "Some of these results are doubtful; see the notes after them.", "structure": {"cell": {"a": 6.061}, "sites": [["Nb", "4a", 0, 0, 0], ["Cr", "4c", 0.25, 0.25, 0.25], ["Mn", "4d", 0.75, 0.75, 0.75], ["Al", "4b", 0.5, 0.5, 0.5]], "relaxed_in": "r²SCAN", "starting_structure": "a calculated one from the Open Quantum Materials Database"}, "values": {"plasma_frequency_eV": 0.44, "rms_fermi_velocity_1e5_m_per_s": 2.8, "resistivity_times_mean_free_path_1e-16_ohm_m2": 804, "spin_polarisation_of_current_percent": -100}, "ground_state": {"method": "r²SCAN", "program": "dft", "energy_above_hull_meV_per_atom": 37, "magnetic_order": "ferrimagnetic"}, "notes_on_the_results": {"notes": ["The mean plasma frequency is 0.00 eV for the majority spin and 0.44 eV for the minority spin, which add in squares. In these sums the two spins have 0.00 and 0.01 states per eV and atom. With one relaxation time, the current's spin polarisation is 100%, in favour of the minority spin.", "A check of the slopes at some points suggests that the interpolation makes the plasma frequency about 3% too low.", "In this method it has few carriers, whose number rests on a slight overlap of the bands, so these figures are only rough."]}, "run_times": {"this_property": ["r²SCAN single point with band energies, 9 runs (4 atoms, 9×9×9 k-mesh, spin-polarised): from 13 s (bands at 56 k-points) to 28 s (bands at 320 k-points) on 4 vCPUs (AMD EPYC), summing to 3.3 min.", "r²SCAN single point with band energies, 18 runs (4 atoms, 9×9×9 k-mesh, spin-polarised): from 10 s to 20 s (both of those: bands at 1,380 k-points) on 16 vCPUs (AMD EPYC), summing to 4.4 min.", "BoltzTraP2, band interpolation and Boltzmann transport, 5 runs (4 atoms, 6 bands): from 4 s (56 irreducible k-points) to 62 s (2,024 irreducible k-points) on 4 vCPUs (AMD EPYC), summing to 85 s.", "BoltzTraP2, band interpolation and Boltzmann transport, 2 runs (4 atoms, 6 bands): 6.7 min (5,456 irreducible k-points) and 55 min (15,180 irreducible k-points) on 32 vCPUs.", "Together these used 35 vCPU-hours."]}}